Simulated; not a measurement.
{"formula": "Cd5TeS4", "space_group": "I-4m2", "property": "relaxed structure and formation energy", "method": {"name": "r²SCAN+rVV10", "program": "dft", "known_error": "On compounds with a large volume per atom in our tests, it missed measured formation enthalpies by 0.06 eV per atom and volumes by 1.7% on average. Its competing phases and elements may have used one too. Put on one zero, their energies agreed within 0.13 meV per atom in nine of ten, but about one magnetic run in fifty ended in another state."}, "notes": ["A learned potential took the relaxation's first steps, and DFT finished it. No distortion of lower symmetry was looked for, except any that an order of spins or orbitals brings, so the crystal may be unstable against one.", "The values with spin–orbit coupling rest on a further run, with no atom moved. All the others leave it out.", "The hull is built from a list of measured and predicted phases of these elements, in the same method. Most of those were relaxed by a learned potential and then loosely by DFT, which in a few left the potential's cell as it was.", "A label such as Cd1 counts that element's sites, in the structure's order.", "The formation energy is relative to hcp Cd, trigonal Te and orthorhombic S₈.", "The relaxed crystal is itself among the listed phases, one from the Materials Project.", "Without spin–orbit coupling, a narrow gap in r²SCAN+rVV10 of a compound of Sb, Te, Hg or Tl can be too wide as well as too narrow.", "With spin–orbit coupling a gap in r²SCAN+rVV10 is usually too narrow, so it needn't be nearer the real one than the gap without."], "values": {"formation_energy_eV_per_atom": -0.709, "energy_above_hull_meV_per_atom": 23, "cohesive_energy_eV_per_atom": 2.85, "band_gap_eV": 0.9, "gap_is_direct": false, "least_direct_gap_eV": 0.94, "density_g_per_cm3": 5.08, "volume_Å3_per_atom": 26.75, "magnetic_order": "none", "formation_energy_with_spin_orbit_eV_per_atom": -0.706, "band_gap_with_spin_orbit_eV": 0.75, "least_direct_gap_with_spin_orbit_eV": 0.75, "dimensions_of_bonding": 3, "is_polar": false, "nearest_neighbours_Å": {"Cd–S": 2.54, "Cd–Te": 2.78}, "neighbours": {"Cd1": "4 S at 2.54 Å [CdS₄ tetrahedron, angles 107 to 114°]", "Cd2": "2 S at 2.55 Å and 2 Te at 2.78 Å [CdS₂Te₂ tetrahedron, angles 100 to 113°]", "Cd3": "4 S (2 at 2.54 and 2 at 2.55 Å) [CdS₄ tetrahedron, angles 108 to 114°]", "Te": "4 Cd at 2.78 Å", "S1": "4 Cd at 2.54 Å", "S2": "4 Cd at 2.55 Å"}, "lowest_mixture_of_other_formulas": [{"formula": "CdS", "space_group": "P6_3mc", "share_of_atoms": 0.8, "formation_energy_eV_per_atom": -0.786, "structure_is_from": "the Materials Project"}, {"formula": "CdTe", "space_group": "F-43m", "share_of_atoms": 0.2, "formation_energy_eV_per_atom": -0.517, "structure_is_from": "the Materials Project"}], "energy_above_that_mixture_meV_per_atom": 23}, "measured": ["Measured on CdS0.8Te0.2 (alloy, wurtzite, P63mc): optical gap 2.0 eV (film, direct allowed transition, optical transmission).", "Measured on CdS0.8Te0.2 (alloy): optical gap 2.0 eV (film, direct allowed transition, Tauc plot)."], "structure": {"cell": {"a": 4.256, "c": 29.538}, "sites": [["Cd", "2a", 0, 0, 0], ["Cd", "4e", 0, 0, 0.1896], ["Cd", "4e", 0, 0, 0.4056], ["Te", "2c", 0, 0.5, 0.25], ["S", "4f", 0, 0.5, 0.0472], ["S", "4f", 0, 0.5, 0.6418]], "relaxed_in": "r²SCAN+rVV10", "before_relaxation": {"source": "a calculated one from the Materials Project", "space_group": "I-4m2", "cell": {"a": 4.302, "c": 30.167}, "sites": [["Cd", "2a", 0, 0, 0], ["Cd", "4e", 0, 0, 0.1906], ["Cd", "4e", 0, 0, 0.4041], ["Te", "2c", 0, 0.5, 0.25], ["S", "4f", 0, 0.5, 0.0482], ["S", "4f", 0, 0.5, 0.6432]]}}, "notes_on_the_results": {"notes": ["Through their 4 S, Cd1 and Cd3 each share corners with 12 Cd (Cd–S–Cd 107 to 114°). Through its 2 Te and 2 S, Cd2 shares corners with 12 Cd (Cd–S/Te–Cd 100 to 114°).", "Learned potentials relaxed some other structures of this formula and put them higher, and DFT didn't calculate them, so one may still be lower. The nearest is in space group P3m1, and is estimated to lie about 5 meV per atom higher.", "No moments survive from a start with parallel spins.", "The band gap is indirect, from the zone-boundary point k = (0.5, 0, 0.5) to Γ. The least direct gap lies at Γ. Here k is in the reciprocal axes of the conventional cell."]}, "run_times": {"relaxation_and_ground_state": ["The learned potential PET-MAD, first guess at the structure, which DFT may not use (10 atoms): 12 s on 4 vCPUs (AMD EPYC).", "r²SCAN+rVV10 single point, 4 runs (10 atoms): from 10 s (49 k-points) to 44 s (200 k-points) on 4 vCPUs, summing to 83 s.", "r²SCAN+rVV10 relaxation (10 atoms, 81 k-points, 5 steps): 37 s on 4 vCPUs (Intel Xeon 6975P-C).", "r²SCAN+rVV10 single point with band energies (10 atoms, 100 k-points, bands at 75 k-points): 12 s on 16 vCPUs (AMD EPYC).", "r²SCAN+rVV10 single point with band energies (10 atoms, 100 k-points, bands at 16 k-points): 17 s on 4 vCPUs (AMD EPYC).", "r²SCAN+rVV10+SOC single point with band energies, 2 runs (10 atoms, 49 k-points): 14 s (bands at 8 k-points) and 20 s (with a search for the band edges over many further k-points) on 16 vCPUs (AMD EPYC).", "Together these used 22 vCPU-minutes."]}}